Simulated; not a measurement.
{"step": "Al(CH3)2Cl* → Al(CH3)2* + Cl*", "face": "γ-TiAl(110)", "about": "Part of a network of reactions for the thermal atomic layer deposition of TiAl on itself. The slab was cut from the crystal at rev-vdW-DF2's lattice (a = 2.808, c = 4.064 Å), and is 8.4 Å thick, with its lowest 57% of atoms held and Al outermost. Its indices are those of the usual four-atom cell, whose a is √2 times that one. In rev-vdW-DF2 it had the lowest surface energy, by only 1 to 3%, of 8 endings of 5 low-index faces that aren't polar, each in its smallest cell, at chemical potentials midway between those of the film's equilibria with its two neighbouring solids. In rev-vdW-DF2's tests of this slab with Cl, CO and an adatom, a finer k-mesh than the energies' moved an energy of adsorption by up to 0.02 eV (1.3%), a wider cell (where the site was the same) by 0.02 eV (1.4%), and more held layers by 0.09 eV (6.0%), where the percentages are of those energies' mean size. The film is taken to be this form of the crystal, though it may grow in another, or be amorphous. The clean slab has no moment in rev-vdW-DF2, but r²SCAN+rVV10 has a magnetic state that is 5 meV an atom lower, which isn't used.", "method": "Plane-wave PAW DFT in our DFT code. rev-vdW-DF2 made the structures and vibrations, from starts that learned potentials proposed, and r²SCAN+rVV10, optB88-vdW and RPBE are single points on those structures. optB88-vdW is close kin to rev-vdW-DF2, so their agreement shows little, and RPBE has no dispersion, so it binds large fragments too weakly. A star marks what is adsorbed. Each fragment is alone in its cell on a clean face, where a film that grows is crowded and rough. Energies are electronic, with no zero-point energy unless they say so. The slab is Al48Ti36, with its lowest 48 atoms held, in a cell of 1.37 nm² by 25 Å, with a dipole correction. Its k-mesh is 2×2 shifted for structures and 3×3 for energies, which are extrapolated from a Gaussian smearing of 0.2 eV. Each energy had a search for lower electronic states. rev-vdW-DF2's also tested for a magnet, and the other methods have spin only where it found one. Wavenumbers are with the slab held still, so by the reduced mass the stretch of a bond to one of its atoms is too low, by up to about half where that atom is much the lighter. Reactants and products are each at their lowest found, and apart, from runs that aren't among those timed here. For a metal complex that any cycle doses, a whole silane, H2, O2, O3 and N2O, that is only among the forms in which it lands from the gas. Free molecules and solids were relaxed in rev-vdW-DF2 too, in cells and meshes of their own, and each method has one cutoff for them and the slab. Atoms count as bonded within 1.22 times the sum of their covalent radii plus 0.1 Å, and hollows of different stacking aren't told apart.", "search": "The learned potential PET-MAD began 18 scans and 40 guesses with the bonds half made, and refined the lowest, which it also tried at 24 other places. Another learned potential climbed from 32 copies of the lowest tops. DFT tried 2 of the lowest paths, and a lower one may exist. Moves between sites and conformers are taken to be faster than the step. One calculator jumped between all these structures, which is the likely cause of any warning on its trajectory's energy.", "known_errors": ["Against 15 barriers of small molecules on Ru, Rh, Ir and NiAl, derived from measurements (three are those of functionals that match molecular beams, one of them RPBE), the mean absolute error was 0.41 eV (46% of the mean size) in rev-vdW-DF2, 0.50 (55%) in r²SCAN+rVV10, 0.35 (39%) in optB88-vdW and 0.16 (18%) in RPBE. On average rev-vdW-DF2 put the 7 from the gas 0.56 eV (77%) too low, the 5 splittings on the surface 0.29 eV (31%) too low and the 3 recombinations 0.28 eV (22%) too high. In rev-vdW-DF2, 29 differences between them of over 0.2 eV (0.87 on average) were 58% off, and 86% had the right sign. So rev-vdW-DF2 missed our pass mark (0.2 eV and 25%, with differences under 50% off and 85% right in sign). RPBE met it. Trends between faces are barely tested. No measured case had a halogen, a precursor or a large ligand, or was on Mo or a silicide.", "In all 26 whole reactions that were checked against tabulated enthalpies (of metal halides, carbonyls and RuO₄), all four methods put the way from the gaseous precursor to the film too far uphill, by a mean 1.6 to 1.9 eV a molecule (47% to 57% of the mean size). Their spread doesn't show this error, and how it's shared among the steps is unknown.", "A random 162 steps were searched again on PET-MAD alone, about three times as hard and from another seed. In rev-vdW-DF2 its top was over 0.1 eV lower (about 14% of a typical barrier) in 24, and that much higher in 11. Only 10 of the lower ones were converged saddles that lead to the products, and those were at most 0.5 eV lower.", "As a test of the program alone, VASP made r²SCAN+rVV10 single points on the same structures for 1099 steps of smaller fragments without spin. Its barriers differed from our DFT code's by a mean 0.004 eV (0.6% of their mean size), and by at most 0.03."], "outcome": "The top is a saddle that was converged on DFT's forces, with a negative curvature along its mode. DFT relaxations from its two sides gave the structures before and after it. Those could stop at 0.05 eV/Å, so either may be a shelf and no true minimum.", "top_above_the_reactants_eV": {"rev-vdW-DF2": 0.2, "r²SCAN+rVV10": 0.25, "optB88-vdW": 0.21, "RPBE": 0.21, "range": "0.05 eV, 23% of their mean size (0.05 eV without RPBE)"}, "top_above_the_free_molecule_eV": {"rev-vdW-DF2": -1.11, "r²SCAN+rVV10": -1.24, "optB88-vdW": -1.08, "RPBE": -0.29, "range": "0.95 eV, 102% of their mean size (0.16 eV without RPBE)", "signs": "agree"}, "reaction_energy_eV": {"rev-vdW-DF2": 0.38, "r²SCAN+rVV10": 0.5, "optB88-vdW": 0.37, "RPBE": 0.33, "range": "0.17 eV, 43% of their mean size (0.13 eV without RPBE)", "signs": "agree"}, "rates": {"about": "By transition-state theory, at kT/h over the highest in free energy of the top and the two sides, with no tunnelling, diffusion or count of equivalent paths. Where two fragments meet, a constant is per site, and is to be multiplied by both coverages. The adsorbate's atoms vibrate harmonically on a rigid slab, with imaginary modes and those under 50 cm⁻¹ raised to that, which understates the entropy of what is loosely bound.", "°C": [200, 300, 400], "forward": {"rev-vdW-DF2_zero_point_change_to_the_top_eV": -0.01, "rev-vdW-DF2_prefactor_over_the_top_at_300_°C_per_s": "3.8e+12", "log10_rate_constant_per_s": {"rev-vdW-DF2": [10.2, 10.9, 11.2], "r²SCAN+rVV10": [9.0, 10.0, 10.8], "optB88-vdW": [10.3, 10.8, 11.1], "RPBE": [10.4, 10.8, 11.1], "range": [1.4, 0.9, 0.4], "range_without_RPBE": [1.3, 0.9, 0.4]}}, "backward": {"rev-vdW-DF2_zero_point_change_to_the_top_eV": 0.01, "rev-vdW-DF2_prefactor_over_the_top_at_300_°C_per_s": "2.7e+11", "log10_rate_constant_per_s": {"rev-vdW-DF2": [13.0, 13.0, 12.7], "r²SCAN+rVV10": [13.0, 13.1, 13.1], "optB88-vdW": [13.0, 12.8, 12.6], "RPBE": [12.6, 12.4, 12.2], "range": [0.4, 0.7, 0.9], "range_without_RPBE": [0.0, 0.3, 0.5]}}, "from_the_gas": {"about": "Of an ideal gas that is trapped at every collision, and then either leaves or takes this step, on 15 sites a nm².", "collisions_per_site_and_s_at_10_Pa": [8400.0, 7600.0, 7000.0], "log10_chance_per_collision": {"rev-vdW-DF2": [0.0, 0.0, 0.0], "r²SCAN+rVV10": [0.0, 0.0, 0.0], "optB88-vdW": [0.0, 0.0, 0.0], "RPBE": [-2.9, -3.3, -3.5], "range": [2.9, 3.3, 3.5], "range_without_RPBE": [0.0, 0.0, 0.0]}}}, "in_rev-vdW-DF2": {"apart": {"Al(CH3)2Cl*": "Al to 4 Al and 1 Ti; C to 1 Al; Cl to 1 Al", "Al(CH3)2*": "Al to 4 Al and 1 Ti", "Cl*": "Cl to 2 Al"}, "along_the_path": {"before": {"eV_against_the_top_on_the_structures_mesh": -0.19, "parting_Al1–Cl10_Å": 2.41, "bonded": "Al to 4 Al and 1 Ti; C to 1 Al; Cl to 1 Al"}, "top": {"eV_against_the_top_on_the_structures_mesh": 0.0, "parting_Al1–Cl10_Å": 3.15, "bonded": "Al to 4 Al and 1 Ti; C to 1 Al; Cl to 2 Al"}, "after": {"eV_against_the_top_on_the_structures_mesh": -0.03, "parting_Al1–Cl10_Å": 3.48, "bonded": "Al to 4 Al and 1 Ti; C to 1 Al; Cl to 2 Al"}}, "at_the_top": {"bonds_to_the_slab_Å": {"Al1–Al(s)": [2.6, 2.89, 2.9, 3.15], "Al1–Ti(s)": [2.68], "C6–Al(s)": [2.16], "Cl10–Al(s)": [2.32, 2.81]}, "own_bonds_Å": {"Al1–C2": 1.97, "Al1–C6": 2.26}, "bader_charge_e": -1.33, "bader_charges_e": {"Al1": 1.05, "C2": -0.7, "C6": -0.9, "Cl10": -0.84}, "work_function_eV": {"clean": 4.29, "with_it": 4.4}, "d_band_centre_of_the_bonded_atoms_when_clean_eV": 1.13, "largest_move_of_a_slab_atom_Å": 0.24, "wavenumbers_cm-1": "56i 60 80 94 104 127 143 170 200 224 228 260 380 527 612 632 646 669 1173 1188 1382 1386 1392 1398 2897 2920 2953 2989 2993 3011", "structure_Å": "Al1 0.00 0.00 1.40; C2 -0.58 0.85 3.08; H3 -0.50 0.17 3.94; H4 0.04 1.74 3.29; H5 -1.63 1.19 3.02; C6 1.68 -1.19 2.34; H7 1.96 -0.34 2.99; H8 0.92 -1.81 2.85; H9 2.58 -1.83 2.30; Cl10 -2.13 -2.18 2.18; Ti(s) -0.20 0.22 -1.26; Al(s) 1.97 -1.19 0.20; Al(s) -2.33 -1.15 0.11; Al(s) 1.89 1.64 -0.04; Al(s) -2.29 1.64 -0.03; Al(s) -2.24 -3.99 0.02"}}, "notes": ["In rev-vdW-DF2, r²SCAN+rVV10, optB88-vdW, RPBE the top lies below the reactants or the products, so the barrier is only the rise to the higher of those."], "notes_on_the_results": {"doubts": ["The minimum just after the top lies 0.22 eV below the products apart, so the way back from there is that much higher."]}, "run_times": ["a search for a fragment's poses with the learned potential PET-MAD (94 atoms): 450 s on 16 vCPUs (AMD EPYC).", "a search for a step's saddles with the learned potential PET-MAD (94 atoms): 926 s on 16 vCPUs (AMD EPYC).", "rev-vdW-DF2 search for a saddle and its ends in our DFT code, with the learned potential PET-MAD choosing the steps, 2 runs (94 atoms): 598 to 704 s each on 16 vCPUs (AMD EPYC, Intel Xeon).", "rev-vdW-DF2 relaxation of a slab in our DFT code (84 atoms): 24 s on 16 vCPUs (AMD EPYC).", "rev-vdW-DF2 single point on a slab in our DFT code, with a search for lower electronic states, 3 runs (84 to 94 atoms): 22 to 400 s each on 16 vCPUs (AMD EPYC, Intel Xeon).", "r²SCAN+rVV10 single point on a slab in our DFT code, with a search for lower electronic states, 2 runs (84 to 94 atoms): 85 to 165 s each on 16 vCPUs (AMD EPYC, Intel Xeon).", "optB88-vdW single point on a slab in our DFT code, with a search for lower electronic states, 2 runs (84 to 94 atoms): 35 to 332 s each on 16 vCPUs (AMD EPYC, Intel Xeon).", "RPBE single point on a slab in our DFT code, with a search for lower electronic states, 2 runs (84 to 94 atoms): 26 to 59 s each on 16 vCPUs (AMD EPYC, Intel Xeon).", "searches for saddles and their ends with a learned potential, and not DFT (94 atoms): 22 s on one shared H100.", "rev-vdW-DF2 force constants of an adsorbate by finite differences in our DFT code, 2 runs (94 atoms): 596 to 2,226 s each on 16 vCPUs (Intel Xeon)."]}